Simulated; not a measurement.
{"formula": "CuGaHfSe3", "space_group": "Cmcm", "property": "spin–orbit splittings at the band edges", "method": {"name": "r²SCAN with spin–orbit coupling", "program": "dft", "known_error": "In our tests on 11 semiconductors with no atom heavier than tellurium, r²SCAN's split-off energies were typically 5% under the measured ones (in Carrier and Wei, arXiv:cond-mat/0403409), while its gaps are usually too narrow, and its spin splittings have had only one test against measurement (Sakano et al., arXiv:1205.3005)."}, "notes": ["The bands, and so the gap, were made self-consistent with spin–orbit coupling, with no atom moved.", "The crystal has an inversion, which with time reversal keeps every level twofold, so no band's spins are split.", "Coordinates of k are in the reciprocal axes of the conventional cell.", "The remaining notes are on the crystal's structure and ground state.", "r²SCAN puts Cu's and Ag's filled d levels too high, so such a compound's gap is typically 0.6 to 1.1 eV too narrow, and can close."], "structure": {"cell": {"a": 3.813, "b": 13.727, "c": 10.059}, "sites": [["Ga", "4c", 0, 0.2505, 0.25], ["Cu", "4c", 0, 0.5354, 0.25], ["Hf", "4a", 0, 0, 0], ["Se", "4c", 0, 0.9245, 0.25], ["Se", "8f", 0, 0.3669, 0.5531]], "relaxed_in": "r²SCAN", "starting_structure": "a guess, made by putting other elements into a known structure and scaling its cell"}, "values": {"r²SCAN_gap_without_the_coupling_eV": 0.8, "r²SCAN_gap_with_the_coupling_eV": 0.76, "valence_top_at": "zone-boundary point k = (0, 1, 0)", "conduction_bottom_at": "zone-boundary point k = (0, 1, 0)", "valence_spin_splitting_meV": 0, "valence_spin_splitting_coefficient_α_eV_Å": 0, "conduction_spin_splitting_meV": 0, "conduction_spin_splitting_coefficient_α_eV_Å": 0}, "ground_state": {"method": "r²SCAN", "program": "dft", "energy_above_hull_meV_per_atom": 157, "magnetic_order": "none"}, "notes_on_the_results": {"notes": ["Without the coupling, the valence edge at the zone-boundary point k = (0, 1, 0) has three levels within 336 meV. With it, the second pair of levels there lies 244 meV lower than the first, and the third 471 meV lower. The closest fit to one threefold level has a split-off energy of 269 meV. That doesn't count as a value, since levels so far apart may be unrelated, and fit by chance.", "Without the coupling, the conduction edge isn't a threefold level that lies clear of the other bands, so it gets no split-off energy."]}, "run_times": {"this_property": ["r²SCAN+SOC single point with band energies (12 atoms, 81 k-points, with a search for the band edges over many further k-points): 21 s on 16 vCPUs (AMD EPYC)."]}}